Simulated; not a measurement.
{"formula": "Ni2RhPd", "space_group": "Pmmm", "property": "Bader charges", "method": {"name": "r²SCAN, with Bader's analysis of the density", "program": "our DFT code", "known_error": "In our tests on over 100 crystals, our DFT code's and VASP's mean charges of an element differed by 0.01 e in the median, and by about 0.3 e at most, in perchlorates, where our DFT code's match a calculation with all the electrons."}, "notes": ["A Bader charge is not an oxidation state: in a salt it's usually smaller, and in an alloy it also counts how the atoms share the space.", "Our own script averages the atoms' charges, and gives any maximum of the density on a bond between two like atoms of a non-metal or metalloid to those atoms.", "Electrons between the atoms, as in an electride, count as an atom's unless the density has a maximum there.", "The remaining notes are on the crystal's structure and ground state.", "r²SCAN can give a metal moments that are too large, or that the real one lacks, and can choose the wrong order."], "caution": "The crystal's structure or ground state is in some doubt; see the notes after the results.", "values": {"mean_charges_e": {"Ni": 0.23, "Rh": -0.18, "Pd": -0.27}, "mean_basin_volumes_Å3": {"Ni": 10.7, "Rh": 14.5, "Pd": 14.9}}, "structure": {"cell": {"a": 2.646, "b": 3.585, "c": 5.344}, "sites": [["Ni", "2q", 0, 0, 0.2396], ["Rh", "1f", 0.5, 0.5, 0], ["Pd", "1h", 0.5, 0.5, 0.5]], "relaxed_in": "r²SCAN", "starting_structure": "a calculated one from the Alexandria database"}, "ground_state": {"method": "r²SCAN", "program": "our DFT code", "energy_above_hull_meV_per_atom": 40, "magnetic_order": "ferromagnetic"}, "notes_on_the_results": {"notes": ["The remaining notes are on the crystal's structure and ground state.", "The ground state leaves out spin–orbit coupling, which is strong on Rh, and can change or remove the moments, and with them the order and any gap."]}, "run_times": {"this_property": ["Our DFT code, r²SCAN single point with Bader charges (4 atoms, 4,200 k-points, spin-polarised): 72 s on 16 vCPUs (Intel Xeon)."]}}